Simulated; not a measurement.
{"formula": "CuNi2TeO6", "space_group": "P1", "property": "orbital make-up of the electronic states", "method": {"name": "r²SCAN+U (U = 3 eV on Cu and 2.4 eV on Ni), with Löwdin's projections of the states", "program": "our DFT code", "known_error": "In our tests on eleven compounds of Cr to Ni, VASP's U, which acts on other orbitals than our DFT code's, gave the d states 1 to 9 points more of the valence edge, in one made the lowest empty state another band's, and moved the d states' centre up by up to 0.4 eV and the anion's p down by up to 0.6 in the five where those were compared, while another choice of orbitals often changes a share by 10 to 60% of itself."}, "notes": ["Our DFT code projects the states on free atoms' orbitals, made orthogonal by Löwdin's method, and our own script averages over energy, so counts and shares are approximate.", "A shell's centre is the mean energy of the middle 80% of its filled states, over all its element's atoms, and its marks are the means around their 10% and 90% points. Its count includes its share of the bonds, so a formally empty shell has one too.", "What a shell has below the lowest energy that is counted, as in the 2s bands of N, O and F, is left out, so its count can be short.", "Energies are from the valence-band top, and states are counted down to −12 eV, or −17 for Te 5s. A shell may have gaps between its marks, so its centre is a mean and needn't be a level. Weight in a distant band can pull a mark far out, and the centre too.", "The U lowers the filled states of the shell that it acts on and raises the empty ones, so these figures depend on its size.", "The shares of the highest filled and the lowest empty state are means over any states that are degenerate with them. Those within 0.3 eV can differ, since a flatter band nearby can outweigh that state.", "The rest of the states lies in shells that aren't named, such as most elements' outer s, or in no orbital, as between the atoms. Most metals' empty p shells aren't projected on, so their neighbours' counts and shares take in part of that weight.", "These states are calculated without spin–orbit coupling, which would split Te 5p.", "The remaining notes are on the crystal's structure and ground state.", "In our tests on ten oxides and oxychlorides of divalent Cu, the gap in r²SCAN with a U missed measured ones by 0.4 eV on average, and was from 1.0 too narrow to 0.4 too wide.", "r²SCAN+U can choose the wrong magnetic order, or give one to a crystal that really has none.", "Where Cu is beyond divalent, the gap and the moments can be false: r²SCAN with a U gave both to LaCuO₃, whose films are paramagnetic metals (Wang et al., arXiv:2504.07369, 2025)."], "caution": "The crystal's structure or ground state is in some doubt; see the notes after the results.", "structure": {"cell": {"a": 5.024, "b": 5.158, "c": 5.383, "alpha": 63, "beta": 89.46, "gamma": 61.53}, "sites": [["Cu", "1a", 0, 0, 0], ["Ni", "1a", 0.2079, 0.5822, 0.6095], ["Ni", "1a", 0.7248, 0.5607, 0.1355], ["Te", "1a", 0.5158, 0.9721, 0.5338], ["O", "1a", 0.1368, 0.0794, 0.3178], ["O", "1a", 0.3035, 0.0889, 0.809], ["O", "1a", 0.4403, 0.4218, 0.3414], ["O", "1a", 0.5939, 0.5179, 0.7963], ["O", "1a", 0.7919, 0.8025, 0.3174], ["O", "1a", 0.9041, 0.7912, 0.8115]], "relaxed_in": "r²SCAN+U (U = 3 eV on Cu and 2.4 eV on Ni)", "starting_structure": "a calculated one from the Alexandria database"}, "values": {"filled_shells": {"Cu 3d": {"electrons_per_atom": 9.2, "centre_eV": -3.63, "lower_mark_eV": -5.8, "upper_mark_eV": -1.6}, "Ni 3d": {"electrons_per_atom": 8.2, "centre_eV": -2.71, "lower_mark_eV": -5.3, "upper_mark_eV": -0.9}, "Te 5s": {"electrons_per_atom": 0.7, "centre_eV": -10.22, "lower_mark_eV": -10.5, "upper_mark_eV": -6.5}, "Te 5p": {"electrons_per_atom": 1.3, "centre_eV": -6.16, "lower_mark_eV": -7.1, "upper_mark_eV": -2.9}, "O 2p": {"electrons_per_atom": 5.1, "centre_eV": -3.38, "lower_mark_eV": -6.6, "upper_mark_eV": -0.8}}, "shares_within_0.3_eV_of_the_valence_band_top_percent": {"O 2p": 63, "Ni 3d": 26, "Cu 3d": 8, "the rest": 2}, "shares_within_0.3_eV_of_the_conduction_band_bottom_percent": {"Cu 3d": 67, "O 2p": 25, "Ni 3d": 1, "Te 5s": 1, "Te 5p": 1, "the rest": 4}, "shares_of_the_highest_filled_state_percent": {"O 2p": 66, "Ni 3d": 20, "Cu 3d": 12, "the rest": 2}, "shares_of_the_lowest_empty_state_percent": {"Cu 3d": 65, "O 2p": 25, "Te 5s": 3, "Ni 3d": 1, "Te 5p": 1, "the rest": 5}, "other_spins_edge_below_the_valence_band_top_eV": 0.21, "other_spins_edge_above_the_conduction_band_bottom_eV": 0.65, "top_and_bottom_have_opposite_spins": false}, "ground_state": {"method": "r²SCAN+U", "program": "our DFT code", "energy_above_hull_meV_per_atom": 26, "magnetic_order": "ferrimagnetic", "kind_of_order_is_decided_in_this_method": false}, "notes_on_the_results": {"notes": ["The remaining notes are on the crystal's structure and ground state.", "The magnetic order is undecided, since the lowest states are too close to rank with confidence.", "The gap depends on the order: in r²SCAN+U and on the same k-points, another state, with opposed spins and no net moment, has a gap that is 0.11 eV wider.", "The electrons with a U may settle in several states, and this is the lowest that a search found in this cell."]}, "run_times": {"this_property": ["Our DFT code, r²SCAN+U single point with density of states (10 atoms, 252 k-points, 2,184-point k-mesh for the density of states, spin-polarised): 2.1 min on 16 vCPUs (AMD EPYC)."]}}